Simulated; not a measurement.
{"guest": "Nb", "face": "W(110)", "about": "Nb in place of W, from the face inwards. That bears on whether it gathers at the face of a growing film of W, or is buried in it.", "method": "Plane-wave PAW DFT in VASP 6.6.1, with its usual datasets at 450 eV. rev-vdW-DF2 made the structures, from the proposals of the learned potential PET-MAD. RPBE, BEEF-vdW and r²SCAN+rVV10 are single points on those, with all lengths scaled to each one's own lattice. The face is an ideal one, in a small cell with no other defect, and energies are electronic unless they say otherwise. The slab is W48, 11.1 Å thick with its lowest 16 atoms held, in a cell of 0.57 nm² by 24.7 Å. Its k-mesh is 3×3 for structures and 5×5 for energies, which are extrapolated from a Gaussian smearing of 0.2 eV, and have a dipole correction. The slab's runs have no spin, and each state was tested for a magnet from one start in rev-vdW-DF2. Against rev-vdW-DF2's, lengths are +0.8% in RPBE, +0.5% in BEEF-vdW, -0.1% in r²SCAN+rVV10. The guest is counted from solid Nb, and the atom that it replaces from solid W.", "search": "One W atom was replaced in each of 3 of its planes. At each site, PET-MAD relaxed 32 starts up to 1.5 Å off the site, and DFT the lowest one or two that stayed within 2.4 Å of it and left the other atoms on theirs. Any structure in which whole planes of the film had slid was set aside, even if lower, since these values are for the unfaulted film. The guest may be lower between the atoms, on top of the face, or where a neighbour has filled the site, none of which is sought here, and nor is any barrier.", "known_errors": ["Our check against measurements, mostly quoted ones, had only lone atoms in pure metals, with no halogen and only two on a lattice site. It added the interstitials' zero-point energies. For the deepest H's energy against the enthalpy of solution in the bulk, in 14 cases (H), rev-vdW-DF2 was off by a mean 0.11 eV (24% of their mean size), and by 21% in the changes between them, which met our mark. The first figure is 42% in RPBE, 52% in BEEF-vdW and 23% in r²SCAN+rVV10. For the face's state against the deepest, beside the enthalpy of segregation, in 15 cases (C, S, Si and H), rev-vdW-DF2 was off by a mean 0.29 eV (23% of their mean size), and by 56% in the changes between them, which missed our mark. The first figure is 25% in RPBE, 25% in BEEF-vdW and 30% in r²SCAN+rVV10. Those on a lattice site were off by 0.70 eV (50%) and 0.75 eV (79%), against measurements that we had marked beforehand as weak.", "In random samples, the differences between a case's states and tops moved by a mean 0.01 eV (1% of their mean size) and at most 0.10 eV, in 174 cases, with two more k-points each way in rev-vdW-DF2. Lone atoms' formation energies then moved by a mean 0.01 eV (1% of their mean size) and at most 0.14 eV, in 171 cases. The Bader charges' grid wasn't tested.", "Our DFT code, a second code with its own datasets, differed on the energies between states and tops by a mean 0.02 eV (1% of their mean size) and at most 0.14 eV, in 122 cases, and in r²SCAN+rVV10 by a mean 0.02 eV (1% of their mean size) and at most 0.15 eV, in 122 cases. It didn't repeat the formation energies.", "On lattice sites, a larger slab moved those differences in rev-vdW-DF2 by a mean 0.11 eV (13% of their mean size) and at most 0.53 eV, in 18 cases, and the formation energies by a mean 0.09 eV (5% of their mean size) and at most 0.59 eV, in 20 cases.", "Between the atoms, a larger slab moved those differences in rev-vdW-DF2 by a mean 0.08 eV (4% of their mean size) and at most 0.37 eV, in 9 cases, and the formation energies by a mean 0.05 eV (4% of their mean size) and at most 0.20 eV, in 9 cases.", "With three times the starts, on the same potential, 1 of 119 states and 1 of 15 tops were new or over 0.05 eV lower."], "sites": [{"site_under_the_outermost_atoms_Å": 0.0, "the_guest_lies": "in the site", "formation_energy_eV": {"rev-vdW-DF2": -0.71, "RPBE": -0.67, "BEEF-vdW": -0.69, "r²SCAN+rVV10": -0.77, "range": "0.10 eV, 14% of their mean size", "signs": "agree"}, "energy_over_that_at_4.4_Å_eV": {"rev-vdW-DF2": -0.32, "RPBE": -0.29, "BEEF-vdW": -0.31, "r²SCAN+rVV10": -0.36, "range": "0.07 eV, 22% of their mean size", "signs": "agree"}, "in_rev-vdW-DF2": {"move_off_the_site_Å": 0.15, "height_over_the_clean_face's_outermost_atoms_Å": 0.15, "nearest_neighbours_Å": {"W": [2.78, 2.78, 2.78, 2.78, 2.81, 2.81, 3.18, 3.18, 3.21, 3.21]}, "bader_charge_e": 0.56, "largest_move_of_a_film_atom_Å": 0.03, "it_and_its_neighbours_Å": "Nb 0.00 0.00 0.15; W 0.00 -2.77 -0.01; W -2.62 -0.92 -0.01; W 2.62 0.92 -0.01; W 0.00 2.77 -0.01; W -1.30 0.92 -2.17; W 1.30 -0.92 -2.17; W -2.59 1.83 -0.01; W 2.59 -1.83 -0.01; W 1.29 1.82 -2.16; W -1.29 -1.82 -2.16"}}, {"site_under_the_outermost_atoms_Å": 2.2, "the_guest_lies": "in the site", "formation_energy_eV": {"rev-vdW-DF2": -0.39, "RPBE": -0.37, "BEEF-vdW": -0.37, "r²SCAN+rVV10": -0.39, "range": "0.02 eV, 5% of their mean size", "signs": "agree"}, "energy_over_that_at_4.4_Å_eV": {"rev-vdW-DF2": 0.0, "RPBE": 0.01, "BEEF-vdW": 0.01, "r²SCAN+rVV10": 0.02, "range": "0.02 eV, of values near zero", "signs": "too near zero to tell"}, "in_rev-vdW-DF2": {"move_off_the_site_Å": 0.0, "height_over_the_clean_face's_outermost_atoms_Å": -2.17, "nearest_neighbours_Å": {"W": [2.71, 2.71, 2.76, 2.76, 2.76, 2.76, 2.76, 2.76, 3.13, 3.13, 3.18, 3.18, 3.18, 3.18]}, "bader_charge_e": 0.7, "largest_move_of_a_film_atom_Å": 0.03, "it_and_its_neighbours_Å": "Nb 0.00 0.00 -2.17; W -1.31 0.92 0.02; W 1.31 -0.93 0.02; W 0.00 2.76 -2.16; W 2.60 0.92 -2.16; W -2.60 -0.92 -2.16; W 0.00 -2.76 -2.16; W 1.30 -0.92 -4.43; W -1.30 0.92 -4.43; W 1.30 1.83 0.01; W -1.30 -1.83 0.01; W -2.60 1.84 -2.16; W 2.60 -1.84 -2.16; W -1.30 -1.84 -4.42; W 1.30 1.84 -4.42"}}, {"site_under_the_outermost_atoms_Å": 4.4, "the_guest_lies": "in the site", "formation_energy_eV": {"rev-vdW-DF2": -0.39, "RPBE": -0.38, "BEEF-vdW": -0.37, "r²SCAN+rVV10": -0.41, "range": "0.04 eV, 10% of their mean size", "signs": "agree"}, "in_rev-vdW-DF2": {"move_off_the_site_Å": 0.01, "height_over_the_clean_face's_outermost_atoms_Å": -4.41, "nearest_neighbours_Å": {"W": [2.76, 2.76, 2.76, 2.76, 2.76, 2.76, 2.77, 2.77, 3.17, 3.18, 3.18, 3.18, 3.19, 3.19]}, "bader_charge_e": 0.7, "largest_move_of_a_film_atom_Å": 0.02, "it_and_its_neighbours_Å": "Nb 0.00 0.00 -4.41; W 0.00 -2.76 -4.42; W -2.60 -0.92 -4.42; W 2.60 0.92 -4.42; W 0.00 2.76 -4.42; W 1.30 -0.92 -6.67; W -1.30 0.92 -6.67; W -1.30 0.92 -2.15; W 1.30 -0.92 -2.15; W -1.30 -1.83 -6.66; W 1.30 1.83 -6.66; W -2.60 1.84 -4.42; W 2.60 -1.84 -4.42; W -1.30 -1.84 -2.16; W 1.30 1.84 -2.16"}}], "run_times": ["rev-vdW-DF2 single points on a crystal at several volumes in VASP, 2 runs (1 atoms): 382 to 403 s each on 16 vCPUs (AMD EPYC).", "RPBE single points on a crystal at several volumes in VASP, 2 runs (1 atoms): 21 to 25 s each on 16 vCPUs (AMD EPYC, Intel Xeon).", "BEEF-vdW single points on a crystal at several volumes in VASP, 2 runs (1 atoms): 228 to 380 s each on 16 vCPUs (AMD EPYC, Intel Xeon).", "r²SCAN+rVV10 single points on a crystal at several volumes in VASP, 2 runs (1 atoms): 94 to 96 s each on 16 vCPUs (AMD EPYC).", "a search with the learned potential PET-MAD, 4 runs (48 atoms): 38 to 45 s each on 16 vCPUs (AMD EPYC).", "rev-vdW-DF2 relaxation of a slab in VASP, with the learned potential PET-MAD choosing the steps, 5 runs (48 atoms): 672 to 956 s each on 16 vCPUs (AMD EPYC, Intel Xeon).", "rev-vdW-DF2 single point on a slab in VASP, with Bader's charges by critic2, 4 runs (48 atoms): 610 to 871 s each on 16 vCPUs (AMD EPYC, Intel Xeon).", "RPBE, BEEF-vdW and r²SCAN+rVV10 single points on a slab in VASP, 4 runs (48 atoms): 2,260 to 3,566 s each on 16 vCPUs (AMD EPYC, Intel Xeon).", "rev-vdW-DF2 test for spin in VASP, 4 runs (48 atoms): 1,117 to 2,362 s each on 16 vCPUs (AMD EPYC)."]}